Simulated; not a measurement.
{"case": "C in place of Ge or Si at the interface of Ge on Si(110)", "method": "The results below are calculated by density functional theory, and not measured. Each follows the name of its functional. The learned potential PET-MAD relaxed 188 starting structures. From its lowest, r²SCAN in our DFT code (PAW, 500 eV, Gaussian smearing of 0.1 eV) relaxed 8 to 0.02 eV/Å on a shifted 3×3 k-mesh, and gave the listed sites' values on 6×5. The cell keeps the clean superlattice's size. HSE06, also in our DFT code, ran on the whole cell at r²SCAN's structures. Its value is its difference from r²SCAN on 3×3, added to r²SCAN's. Taking that on 2×2 instead moves the energies and shifts that are given by up to 0.01 eV. Band edges are the bulk crystal's in the same functional, placed in the cell by the potential at its atoms. For the lower density, only each region's lowest site, and any undistorted rival of a distorted one, were relaxed again by r²SCAN in a wider cell, with spin where they had it and values on 3×3. The meshes leave a change of under about 0.03 eV between the densities unresolved. A site has spin only where a moment is given. Nothing has spin–orbit coupling.", "check_against_measurements": "Eight partition energies, of B, P and As between Si or Ge and SiGe and of Be and Zn at junctions on GaAs and InP, were compared with values worked out from measured concentrations, after scaling to the measured alloy where that differed. r²SCAN had the preferred side right in all eight and missed them by 0.05 eV (root mean square), and HSE06 by 0.07 eV, against 0.12 eV for guessing no preference. Arsenic was tested only against Ge, and the values on Si are means over two ordered alloys, of which that with 25% Ge gave P no preference. No measurement tested the segregation energies to the interface itself, the shifts, the offsets, any interstitial, any other dopant or host, or any other sort of junction.", "numerical_checks": "In 13 cases at such junctions, r²SCAN single points in VASP came within 0.02 eV of our DFT code's for one segregation energy each and any shift, and a finer k-mesh moved those by up to 0.02 eV. A longer search found no lower site for that energy. In eight more, with Li, Na, Cu, Br, Tl, Pb, Sc and Cd, r²SCAN in VASP came within 0.03 eV.", "limits": "This is one ordered interface at 0 K, with one dopant atom in each cell. It has no steps, dislocations, vacancies, clusters or second phases, which can dominate a real sample, and nothing tests whether so much of the dopant would dissolve.", "interface": "Calculated figures here are r²SCAN's, unless another method is named. The cell is a coherent (110) superlattice of 27 Å of Si and 29 Å of Ge, in the diamond structure, at r²SCAN's lattice constant of Si (a = 5.444 Å). The Ge is compressed by 4.1% in the plane. In r²SCAN the clean cell has a gap of only 0.04 eV on a k-mesh through Γ, so a small shift of the bands can move charge between the layers. The strained Ge's own valence and conduction bands overlap slightly in r²SCAN. The atoms and the period were relaxed in r²SCAN from the ideal lattice's sites. No intermixed or stepped interface was tried, and there are no dislocations.", "definitions": "The segregation energy is that of the cell with C on the lowest site found at the interface, less that with it on the lowest found in one side's interior, both in place of Ge or Si. It is negative where the dopant prefers the interface, which reaches from about 5.0 Å under the boundary to 4.1 Å over it. The boundary is the height at which Si, below, meets Ge. The energies in sites count from that lowest site at the interface. Every cell is neutral and has one dopant, so in an interior too the dopants form a sheet. Its carriers can pass to the other side, 1 to 2 nm away, so that reference isn't a bulk crystal's at a set Fermi level. The shift is the rise that the dopant gives to the bands of Ge against those of Si, from the electrostatic potential at each side's deep atoms, followed along its slope to the boundary. Only one of the cell's two interfaces is doped. An offset is the edge of Ge less that of Si. C was also tried as an interstitial, with DFT only where the potential put that near the lowest. Sites that replace different atoms are compared at the chemical potentials that the crystals Si and Ge set.", "dopant_density_in_1e14_per_cm2": 1.59, "segregation_energy_eV": {"from the interior of Si": {"r2SCAN": -0.07, "HSE06": -0.08}, "from the interior of Ge": {"r2SCAN": -0.29, "HSE06": -0.26}}, "band_offset_shift_eV": {"r2SCAN": -0.01, "HSE06": 0.0}, "lowest_site_at_the_interface": {"relaxed_in": "r2SCAN", "place": "the second atomic layer of Si", "sort": "in place of Si", "height_over_the_boundary_A": -2.9, "neighbours": "4 Si at 1.99 to 2.03 Å", "replaces_atom": 73}, "partition_energy_eV": {"inside Ge less inside Si": {"r2SCAN": 0.22, "HSE06": 0.18}}, "band_offsets_eV": {"r2SCAN": {"clean": {"valence": 0.85, "conduction": 0.03}, "doped": {"valence": 0.84, "conduction": 0.02}}, "HSE06": {"clean": {"valence": 0.91, "conduction": -0.01}, "doped": {"valence": 0.91, "conduction": -0.01}}}, "at_a_lower_density_in_r2SCAN": {"dopant_density_in_1e14_per_cm2": 0.8, "segregation_energy_eV": {"from the interior of Si": -0.08, "from the interior of Ge": -0.31}, "band_offset_shift_eV": 0.0, "neighbours_at_the_interface": "4 Si at 2.00 to 2.02 Å"}, "sites": [{"relaxed_in": "r2SCAN", "place": "the interior of Si", "sort": "in place of Si", "height_over_the_boundary_A": -14.4, "neighbours": "4 Si at 2.00 to 2.04 Å", "replaces_atom": 37, "counts_as_the_interface": false, "energy_eV": {"r2SCAN": 0.07, "HSE06": 0.08}}, {"relaxed_in": "r2SCAN", "place": "the fifth atomic layer of Si", "sort": "in place of Si", "height_over_the_boundary_A": -8.7, "neighbours": "4 Si at 2.00 to 2.04 Å", "replaces_atom": 55, "counts_as_the_interface": false, "energy_eV": {"r2SCAN": 0.07}}, {"relaxed_in": "r2SCAN", "place": "the third atomic layer of Si", "sort": "in place of Si", "height_over_the_boundary_A": -4.8, "neighbours": "4 Si at 2.00 to 2.04 Å", "replaces_atom": 67, "counts_as_the_interface": true, "energy_eV": {"r2SCAN": 0.06, "HSE06": 0.07}, "band_offset_shift_eV": {"r2SCAN": 0.0, "HSE06": 0.01}}, {"relaxed_in": "r2SCAN", "place": "the second atomic layer of Si", "sort": "in place of Si", "height_over_the_boundary_A": -2.9, "neighbours": "4 Si at 1.99 to 2.03 Å", "replaces_atom": 73, "counts_as_the_interface": true, "energy_eV": {"r2SCAN": 0.0, "HSE06": 0.0}, "band_offset_shift_eV": {"r2SCAN": -0.01, "HSE06": 0.0}}, {"relaxed_in": "r2SCAN", "place": "the first atomic layer of Si", "sort": "in place of Si", "height_over_the_boundary_A": -1.0, "neighbours": "3 Si at 1.98 to 2.01 Å and 1 Ge at 2.11 Å", "replaces_atom": 79, "counts_as_the_interface": true, "energy_eV": {"r2SCAN": 0.07}, "band_offset_shift_eV": {"r2SCAN": -0.03}}, {"relaxed_in": "r2SCAN", "place": "the first atomic layer of Ge", "sort": "in place of Ge", "height_over_the_boundary_A": 0.9, "neighbours": "1 Si at 1.96 Å and 3 Ge at 2.07 to 2.08 Å", "replaces_atom": 85, "counts_as_the_interface": true, "energy_eV": {"r2SCAN": 0.25}, "band_offset_shift_eV": {"r2SCAN": -0.02}}, {"relaxed_in": "r2SCAN", "place": "the interior of Ge", "sort": "in place of Ge", "height_over_the_boundary_A": 13.3, "neighbours": "4 Ge at 2.05 to 2.07 Å", "replaces_atom": 121, "counts_as_the_interface": false, "energy_eV": {"r2SCAN": 0.29, "HSE06": 0.26}}], "change_in_an_electrons_potential_energy": {"about": "In r²SCAN, with the dopant on that lowest site: the median over the other atoms in slices of 4 Å, against the deep atoms of Si.", "height_over_the_boundary_A": [-25, -21, -17, -13, -10, -6, -2, 2, 6, 10, 14, 18, 23, 27], "eV": [0.0, 0.0, 0.0, 0.0, 0.01, 0.01, -0.03, 0.01, 0.0, 0.0, 0.0, 0.0, 0.0, 0.0]}, "structures": {"about": "Cartesian positions in Å, both relaxed in r²SCAN. The doped one has the lowest site at the interface, and began from PET-MAD's relaxed structure. Atoms count from 1.", "cell": [[6.668, 0.0, 0.0], [0.0, 9.4299, 0.0], [0.0, 0.0, 55.6069]], "boundary_z": 26.69, "clean": ["Si -0.008 0.008 0.714", "Si 2.214 3.151 0.714", "Si 4.436 6.295 0.714", "Si 4.455 8.639 0.714", "Si 0.010 2.352 0.714", "Si 2.232 5.495 0.714", "Si 1.113 8.643 2.623", "Si 3.336 2.357 2.623", "Si 5.559 5.500 2.623", "Si 3.331 0.003 2.623", "Si 5.554 3.147 2.623", "Si 1.109 6.290 2.623", "Si 4.445 8.645 4.545", "Si -0.001 2.358 4.545", "Si 2.222 5.502 4.545", "Si -0.001 0.001 4.545", "Si 2.222 3.145 4.545", "Si 4.444 6.288 4.545", "Si 3.334 0.001 6.469", "Si 5.557 3.144 6.469", "Si 1.111 6.287 6.470", "Si 1.111 8.645 6.469", "Si 3.333 2.359 6.469", "Si 5.556 5.502 6.469", "Si -0.001 0.000 8.394", "Si 2.222 3.144 8.394", "Si 4.445 6.287 8.394", "Si 4.444 8.645 8.394", "Si -0.001 2.358 8.394", "Si 2.222 5.501 8.394", "Si 1.110 8.644 10.318", "Si 3.333 2.358 10.318", "Si 5.556 5.501 10.318", "Si 3.333 0.000 10.319", "Si 5.556 3.143 10.319", "Si 1.111 6.287 10.319", "Si 4.444 8.644 12.243", "Si -0.001 2.357 12.243", "Si 2.222 5.501 12.243", "Si 0.000 0.000 12.243", "Si 2.223 3.144 12.243", "Si 4.445 6.287 12.243", "Si 3.333 0.000 14.168", "Si 5.556 3.143 14.168", "Si 1.110 6.286 14.168", "Si 1.110 8.644 14.168", "Si 3.332 2.357 14.168", "Si 5.555 5.501 14.168", "Si -0.001 0.000 16.092", "Si 2.222 3.143 16.092", "Si 4.445 6.287 16.092", "Si 4.444 8.644 16.092", "Si -0.001 2.357 16.092", "Si 2.222 5.501 16.092", "Si 1.110 8.644 18.017", "Si 3.333 2.357 18.017", "Si 5.555 5.500 18.017", "Si 3.333 0.000 18.017", "Si 5.556 3.143 18.016", "Si 1.111 6.286 18.017", "Si 4.444 8.644 19.941", "Si -0.001 2.357 19.941", "Si 2.221 5.500 19.941", "Si -0.001 -0.001 19.941", "Si 2.222 3.143 19.941", "Si 4.444 6.286 19.941", "Si 3.334 0.000 21.865", "Si 5.556 3.143 21.866", "Si 1.110 6.287 21.866", "Si 1.111 8.644 21.865", "Si 3.334 2.357 21.865", "Si 5.556 5.500 21.865", "Si -0.004 0.001 23.787", "Si 2.219 3.144 23.787", "Si 4.442 6.288 23.787", "Si 4.447 8.641 23.787", "Si 0.001 2.354 23.787", "Si 2.224 5.498 23.788", "Si 1.119 8.637 25.697", "Si 3.342 2.350 25.696", "Si 5.565 5.492 25.696", "Si 3.324 0.006 25.696", "Si 5.546 3.148 25.696", "Si 1.101 6.293 25.696", "Ge 4.414 8.664 27.679", "Ge -0.031 2.378 27.678", "Ge 2.192 5.520 27.678", "Ge 0.029 -0.022 27.678", "Ge 2.251 3.121 27.678", "Ge 4.474 6.265 27.678", "Ge 3.356 -0.017 29.737", "Ge 5.579 3.126 29.737", "Ge 1.133 6.270 29.737", "Ge 1.086 8.660 29.737", "Ge 3.309 2.374 29.737", "Ge 5.531 5.516 29.737", "Ge 0.020 -0.015 31.788", "Ge 2.242 3.128 31.788", "Ge 4.465 6.271 31.787", "Ge 4.422 8.659 31.788", "Ge -0.024 2.372 31.788", "Ge 2.199 5.515 31.788", "Ge 1.089 8.659 33.836", "Ge 3.311 2.373 33.836", "Ge 5.534 5.515 33.836", "Ge 3.354 -0.014 33.837", "Ge 5.576 3.128 33.837", "Ge 1.131 6.272 33.836", "Ge 4.422 8.659 35.885", "Ge -0.023 2.372 35.886", "Ge 2.199 5.515 35.885", "Ge 0.019 -0.015 35.885", "Ge 2.242 3.128 35.885", "Ge 4.465 6.272 35.885", "Ge 3.354 -0.015 37.935", "Ge 5.577 3.128 37.935", "Ge 1.131 6.272 37.934", "Ge 1.089 8.659 37.934", "Ge 3.311 2.372 37.935", "Ge 5.533 5.516 37.934", "Ge 0.020 -0.015 39.984", "Ge 2.243 3.128 39.984", "Ge 4.465 6.272 39.984", "Ge 4.423 8.659 39.984", "Ge -0.023 2.372 39.984", "Ge 2.199 5.515 39.984", "Ge 1.089 8.659 42.033", "Ge 3.311 2.372 42.033", "Ge 5.534 5.515 42.033", "Ge 3.354 -0.015 42.033", "Ge 5.577 3.128 42.033", "Ge 1.131 6.272 42.033", "Ge 4.423 8.659 44.082", "Ge -0.022 2.372 44.082", "Ge 2.200 5.516 44.082", "Ge 0.021 -0.015 44.083", "Ge 2.243 3.128 44.082", "Ge 4.466 6.272 44.082", "Ge 3.355 -0.015 46.131", "Ge 5.578 3.128 46.132", "Ge 1.132 6.272 46.132", "Ge 1.090 8.659 46.132", "Ge 3.312 2.372 46.131", "Ge 5.534 5.515 46.131", "Ge 0.022 -0.014 48.181", "Ge 2.244 3.128 48.180", "Ge 4.466 6.272 48.180", "Ge 4.424 8.659 48.180", "Ge -0.021 2.373 48.180", "Ge 2.201 5.516 48.180", "Ge 1.091 8.659 50.229", "Ge 3.313 2.373 50.229", "Ge 5.535 5.516 50.229", "Ge 3.356 -0.015 50.229", "Ge 5.579 3.128 50.229", "Ge 1.133 6.271 50.229", "Ge 4.422 8.661 52.279", "Ge -0.023 2.374 52.279", "Ge 2.199 5.518 52.279", "Ge 0.024 -0.016 52.279", "Ge 2.247 3.127 52.279", "Ge 4.469 6.270 52.279", "Ge 3.365 -0.020 54.339", "Ge 5.587 3.122 54.339", "Ge 1.142 6.266 54.339", "Ge 1.082 8.665 54.339", "Ge 3.305 2.379 54.339", "Ge 5.527 5.522 54.339"], "doped": ["Si -0.008 0.004 0.698", "Si 2.214 3.147 0.697", "Si 4.437 6.291 0.697", "Si 4.454 8.636 0.698", "Si 0.009 2.349 0.697", "Si 2.231 5.492 0.697", "Si 1.113 8.640 2.614", "Si 3.335 2.354 2.611", "Si 5.558 5.497 2.611", "Si 3.332 -0.001 2.613", "Si 5.555 3.142 2.611", "Si 1.109 6.285 2.611", "Si 4.444 8.642 4.541", "Si -0.001 2.355 4.538", "Si 2.222 5.499 4.539", "Si 0.001 -0.003 4.543", "Si 2.223 3.141 4.538", "Si 4.446 6.284 4.539", "Si 3.335 -0.003 6.472", "Si 5.558 3.140 6.468", "Si 1.112 6.284 6.469", "Si 1.110 8.642 6.474", "Si 3.333 2.356 6.468", "Si 5.556 5.499 6.469", "Si 0.001 -0.004 8.407", "Si 2.223 3.140 8.398", "Si 4.447 6.283 8.398", "Si 4.444 8.642 8.402", "Si -0.001 2.355 8.397", "Si 2.222 5.499 8.398", "Si 1.110 8.642 10.341", "Si 3.333 2.355 10.327", "Si 5.557 5.498 10.327", "Si 3.335 -0.003 10.334", "Si 5.558 3.139 10.326", "Si 1.113 6.284 10.328", "Si 4.444 8.641 12.265", "Si 0.000 2.354 12.255", "Si 2.223 5.499 12.257", "Si 0.002 -0.004 12.277", "Si 2.224 3.141 12.255", "Si 4.448 6.283 12.256", "Si 3.335 -0.003 14.196", "Si 5.558 3.139 14.181", "Si 1.114 6.283 14.187", "Si 1.109 8.641 14.216", "Si 3.334 2.355 14.182", "Si 5.558 5.498 14.185", "Si 0.001 -0.005 16.159", "Si 2.225 3.137 16.109", "Si 4.448 6.286 16.112", "Si 4.440 8.645 16.130", "Si 0.002 2.352 16.107", "Si 2.227 5.497 16.112", "Si 1.106 8.638 18.109", "Si 3.333 2.361 18.041", "Si 5.562 5.495 18.032", "Si 3.334 -0.007 18.067", "Si 5.558 3.139 18.026", "Si 1.118 6.285 18.039", "Si 4.430 8.619 20.001", "Si 0.007 2.344 19.940", "Si 2.221 5.536 19.977", "Si 0.001 -0.006 20.070", "Si 2.219 3.162 19.961", "Si 4.467 6.252 19.973", "Si 3.356 -0.010 21.951", "Si 5.599 3.047 21.897", "Si 1.098 6.347 21.907", "Si 1.019 8.738 22.137", "Si 3.360 2.338 21.846", "Si 5.600 5.430 21.888", "C 0.033 -0.015 23.737", "Si 2.203 3.072 23.746", "Si 4.500 6.328 23.746", "Si 4.786 8.735 23.745", "Si 0.036 2.004 23.746", "Si 2.251 5.475 23.745", "Si 1.033 8.730 25.316", "Si 3.368 2.333 25.633", "Si 5.612 5.419 25.587", "Si 3.347 -0.003 25.521", "Si 5.592 3.049 25.584", "Si 1.089 6.356 25.566", "Ge 4.402 8.634 27.528", "Ge -0.025 2.363 27.601", "Ge 2.192 5.564 27.558", "Ge 0.034 -0.029 27.442", "Ge 2.244 3.148 27.574", "Ge 4.501 6.224 27.561", "Ge 3.357 -0.021 29.596", "Ge 5.580 3.119 29.651", "Ge 1.142 6.270 29.632", "Ge 1.080 8.656 29.548", "Ge 3.307 2.380 29.628", "Ge 5.541 5.509 29.639", "Ge 0.021 -0.021 31.630", "Ge 2.246 3.122 31.687", "Ge 4.471 6.272 31.686", "Ge 4.416 8.662 31.664", "Ge -0.020 2.366 31.696", "Ge 2.206 5.513 31.687", "Ge 1.085 8.657 33.702", "Ge 3.312 2.372 33.742", "Ge 5.537 5.515 33.739", "Ge 3.355 -0.017 33.726", "Ge 5.579 3.125 33.745", "Ge 1.136 6.269 33.738", "Ge 4.421 8.657 35.784", "Ge -0.022 2.370 35.797", "Ge 2.202 5.516 35.794", "Ge 0.023 -0.019 35.770", "Ge 2.245 3.127 35.795", "Ge 4.470 6.269 35.794", "Ge 3.356 -0.017 37.843", "Ge 5.580 3.125 37.852", "Ge 1.135 6.270 37.850", "Ge 1.087 8.659 37.834", "Ge 3.312 2.372 37.850", "Ge 5.536 5.514 37.850", "Ge 0.023 -0.018 39.897", "Ge 2.245 3.126 39.907", "Ge 4.469 6.269 39.906", "Ge 4.422 8.658 39.901", "Ge -0.022 2.371 39.908", "Ge 2.201 5.515 39.906", "Ge 1.089 8.658 41.957", "Ge 3.312 2.372 41.963", "Ge 5.535 5.515 41.963", "Ge 3.357 -0.018 41.959", "Ge 5.580 3.126 41.964", "Ge 1.135 6.269 41.963", "Ge 4.423 8.658 44.018", "Ge -0.022 2.371 44.020", "Ge 2.201 5.515 44.020", "Ge 0.023 -0.018 44.016", "Ge 2.246 3.126 44.020", "Ge 4.469 6.269 44.020", "Ge 3.357 -0.018 46.076", "Ge 5.580 3.126 46.077", "Ge 1.135 6.269 46.077", "Ge 1.089 8.658 46.075", "Ge 3.312 2.371 46.077", "Ge 5.535 5.515 46.077", "Ge 0.023 -0.018 48.133", "Ge 2.246 3.126 48.134", "Ge 4.468 6.269 48.134", "Ge 4.423 8.658 48.133", "Ge -0.022 2.371 48.134", "Ge 2.201 5.515 48.134", "Ge 1.089 8.658 50.190", "Ge 3.312 2.372 50.191", "Ge 5.535 5.515 50.191", "Ge 3.357 -0.018 50.190", "Ge 5.580 3.125 50.190", "Ge 1.135 6.269 50.191", "Ge 4.421 8.659 52.249", "Ge -0.024 2.373 52.249", "Ge 2.199 5.516 52.249", "Ge 0.025 -0.019 52.249", "Ge 2.247 3.124 52.249", "Ge 4.470 6.267 52.249", "Ge 3.365 -0.024 54.316", "Ge 5.588 3.119 54.315", "Ge 1.142 6.263 54.315", "Ge 1.081 8.664 54.316", "Ge 3.303 2.377 54.315", "Ge 5.526 5.520 54.315"]}, "run_times": ["r²SCAN relaxation in our DFT code, 9 runs (168 atoms): 142 to 261 s each on 16 vCPUs (AMD EPYC).", "search of the dopant's sites with the learned potential PET-MAD (168 atoms): 386 s on 16 vCPUs (Intel Xeon).", "r²SCAN single point in our DFT code, 27 runs (2 to 168 atoms): 4 to 569 s each on 16 vCPUs (AMD EPYC, Intel Xeon).", "HSE06 single point in our DFT code, 5 runs (168 atoms): 231 to 421 s each on 60 vCPUs (AMD EPYC, Intel Xeon).", "HSE06 single point in our DFT code, 5 runs (168 atoms): 98 to 110 s each on 32 vCPUs (AMD EPYC).", "HSE06 single point in our DFT code, 2 runs (2 atoms): 7 to 10 s each on 16 vCPUs (AMD EPYC).", "r²SCAN relaxation in our DFT code, 4 runs (336 atoms): 156 to 327 s each on 32 vCPUs (AMD EPYC).", "r²SCAN single point in our DFT code, 4 runs (336 atoms): 201 to 373 s each on 32 vCPUs (AMD EPYC).", "r²SCAN band edges of a bulk crystal in our DFT code, 4 runs (2 atoms): 4 to 11 s each on 16 vCPUs (AMD EPYC).", "HSE06 band edges of a bulk crystal in our DFT code, 2 runs (2 atoms): 6 to 9 s each on 16 vCPUs (AMD EPYC)."]}